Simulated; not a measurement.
{"formula": "CoIrZn", "space_group": "I4mm", "property": "relaxed structure and formation energy", "method": {"name": "r²SCAN", "program": "dft", "known_error": "On magnetic metals in our tests, it missed measured formation enthalpies by 0.08 eV per atom and volumes by 2% on average. Its competing phases and elements may have used any of our builds. Put on one zero, their energies agreed within 0.13 meV per atom in nine of ten, but about one magnetic run in fifty ended in another state."}, "notes": ["A learned potential took the relaxation's first steps, and DFT finished it. No distortion of lower symmetry was looked for, except any that an order of spins or orbitals brings, so the crystal may be unstable against one.", "The values with spin–orbit coupling rest on a further run, with no atom moved and the spins started along c. All the others leave it out.", "The hull is built from a list of measured and predicted phases of these elements, in the same method. Most of those were relaxed by a learned potential and then loosely by DFT, which in a few left the potential's cell as it was.", "In our tests the cohesive energies of 22 transition metals missed by 0.4 eV per atom on average, and a compound carries its elements' errors in proportion.", "The states at the Fermi level are averaged over about 0.1 eV.", "The formation energy is relative to ferromagnetic fcc Co (lower in r²SCAN than its usual form), fcc Ir and hcp Zn.", "Our list of phases has no other structure of this formula, so none was compared.", "r²SCAN puts the magnetic metals Cr, Fe and Co too low in energy beside many of their compounds, so one that has been made can seem unstable, most of all where that element is among its competing phases. In our tests, the formation energies of CoSb, Co₂P, Zr₂Co, HfCo₂, FeGe, FeSi and Cr₃Si lay about 0.1 to 0.2 eV per atom above measured ones, but those of Pt's alloys with Cr or Fe (CrPt₃, FePt, FePt₃ and Fe₃Pt) lay about as far below.", "r²SCAN can give a metal moments that are too large, or that the real one lacks, and can choose the wrong order."], "values": {"formation_energy_eV_per_atom": -0.059, "energy_above_hull_meV_per_atom": 101, "cohesive_energy_eV_per_atom": 4.5, "band_gap_eV": 0.0, "states_at_fermi_level_per_eV_per_atom": 0.39, "unenhanced_sommerfeld_coefficient_mJ_per_K2_per_mol_of_atoms": 0.91, "density_g_per_cm3": 13.67, "volume_Å3_per_atom": 12.81, "magnetic_order": "ferromagnetic", "kind_of_order_is_decided_in_this_method": true, "net_moment_μB_per_formula_unit": 2.39, "formation_energy_with_spin_orbit_eV_per_atom": -0.057, "band_gap_with_spin_orbit_eV": 0.0, "states_at_fermi_level_with_spin_orbit_per_eV_per_atom": 0.42, "dimensions_of_bonding": 3, "is_polar": true, "nearest_neighbours_Å": {"Co–Ir": 2.53, "Co–Zn": 2.53}, "neighbours": {"Co": "4 Ir at 2.53 Å, 4 Zn at 2.53 Å and 4 Co at 2.83 Å", "Ir": "4 Co at 2.53 Å, 4 Zn at 2.63 Å and 4 Ir at 2.83 Å", "Zn": "4 Co at 2.53 Å, 4 Ir at 2.63 Å and 4 Zn at 2.83 Å"}, "lowest_mixture_of_other_formulas": [{"formula": "IrZn", "space_group": "C2/m", "share_of_atoms": 0.667, "formation_energy_eV_per_atom": -0.24, "structure_is_from": "OQMD"}, {"formula": "Co", "share_of_atoms": 0.333}], "energy_above_that_mixture_meV_per_atom": 101}, "structure": {"cell": {"a": 2.834, "c": 9.575}, "sites": [["Co", "2a", 0, 0, 0], ["Ir", "2a", 0, 0, 0.3392], ["Zn", "2a", 0, 0, 0.6614]], "relaxed_in": "r²SCAN", "before_relaxation": {"source": "a calculated one from the Alexandria database", "space_group": "I4mm", "cell": {"a": 2.724, "c": 10.652}, "sites": [["Co", "2a", 0, 0, 0], ["Ir", "2a", 0, 0, 0.345], ["Zn", "2a", 0, 0, 0.665]]}}, "run_times": {"relaxation_and_ground_state": ["The learned potential PET-OMat, first guess at the structure, which DFT may not use (3 atoms): 8 s on 4 vCPUs (AMD EPYC).", "r²SCAN single point, 17 runs: from 6 s (3 atoms, 1,125 k-points, light settings) to 45 s (6 atoms, 576 k-points, spin-polarised, light settings) on 4 vCPUs (Intel Xeon), summing to 4.7 min.", "r²SCAN single point, 3 runs (12 atoms, spin-polarised): from 9 s (288 k-points, light settings) to 43 s (1,600 k-points) on 16 vCPUs, summing to 65 s.", "r²SCAN relaxation, 2 runs (3 atoms, spin-polarised): 17 s (972 k-points, 5 steps) and 25 s (1,125 k-points, 8 steps) on 4 vCPUs.", "r²SCAN relaxation, 5 runs (spin-polarised): from 13 s (6 atoms, 486 k-points, 6 steps) to 77 s (12 atoms, 1,600 k-points, 5 steps) on 16 vCPUs, summing to 2.7 min.", "r²SCAN single point with band energies (3 atoms, 6,400 k-points, bands at 544 k-points, spin-polarised): 11 s on 16 vCPUs (AMD EPYC).", "r²SCAN single point with density of states (3 atoms, 4,000 k-points, spin-polarised): 41 s on 4 vCPUs (Intel Xeon).", "r²SCAN+SOC single point with density of states (3 atoms, 4,000 k-points): 48 s on 16 vCPUs (Intel Xeon).", "Together these used 1.7 vCPU-hours."]}}